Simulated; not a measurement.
{"formula": "Sr2WO5", "space_group": "C2/c", "property": "relaxed structure and formation energy", "method": {"name": "r²SCAN", "program": "dft", "known_error": "On oxides and halides in our tests, it missed measured formation enthalpies by 0.07 eV per atom and volumes by 1% on average. Its competing phases and elements may have used any of our builds. Put on one zero, their energies agreed within 0.13 meV per atom in nine of ten, but about one magnetic run in fifty ended in another state."}, "notes": ["A learned potential took the relaxation's first steps, and DFT finished it. No distortion of lower symmetry was looked for, except any that an order of spins or orbitals brings, so the crystal may be unstable against one.", "The values with spin–orbit coupling rest on a further run, with no atom moved. All the others leave it out.", "The hull is built from a list of measured and predicted phases of these elements, in the same method. Most of those were relaxed by a learned potential and then loosely by DFT, which in a few left the potential's cell as it was.", "In our tests the cohesive energies of 22 transition metals missed by 0.4 eV per atom on average, and a compound carries its elements' errors in proportion.", "A label such as O1 counts that element's sites, in the structure's order.", "The formation energy is relative to fcc Sr (ferromagnetic in r²SCAN, unlike the real metal; the moments lower that metal by about 8 meV per Sr atom), bcc W and O₂ molecules.", "The gap in r²SCAN is typically 20 to 30% too narrow, by our tests."], "caution": "Some of these results are doubtful; see the notes after them.", "values": {"formation_energy_eV_per_atom": -2.906, "energy_above_hull_meV_per_atom": 64, "cohesive_energy_eV_per_atom": 6.13, "band_gap_eV": 2.86, "gap_is_direct": false, "least_direct_gap_eV": 3.15, "density_g_per_cm3": 6.22, "volume_Å3_per_atom": 14.65, "magnetic_order": "none", "formation_energy_with_spin_orbit_eV_per_atom": -2.899, "band_gap_with_spin_orbit_eV": 2.81, "least_direct_gap_with_spin_orbit_eV": 3.1, "dimensions_of_bonding": 3, "is_polar": false, "nearest_neighbours_Å": {"W–O": 1.89, "Sr–O": 2.44}, "neighbours": {"Sr": "7 O (6 at 2.44 to 2.59 and 1 at 2.94 Å)", "W": "6 O (2 at 1.89, 2 at 1.92 and 2 at 1.97 Å) [WO₆ octahedron]", "O1": "2 W at 1.97 Å (157° apart) and 2 Sr at 2.94 Å", "O2": "1 W at 1.92 Å and 3 Sr (1 at 2.44, 1 at 2.47 and 1 at 2.56 Å)", "O3": "1 W at 1.89 Å and 3 Sr (1 at 2.48, 1 at 2.57 and 1 at 2.59 Å)"}, "shortest_distances_of_other_pairs_Å": {"Sr–W": 3.51, "Sr–Sr": 3.61, "W–W": 3.86}, "lowest_mixture_of_other_formulas": [{"formula": "Sr7W4O19", "space_group": "C2/m", "share_of_atoms": 0.75, "formation_energy_eV_per_atom": -2.95, "structure_is_from": "the Materials Project"}, {"formula": "Sr3WO6", "space_group": "Cc", "share_of_atoms": 0.25, "formation_energy_eV_per_atom": -2.993, "structure_is_from": "the Materials Project"}], "energy_above_that_mixture_meV_per_atom": 55}, "measured": ["Measured on Sr2WO5 (Pna21): band gap 4.0 eV (powder, UV-vis diffuse reflectance)."], "structure": {"cell": {"a": 11.365, "b": 5.675, "c": 7.717, "beta": 109.68}, "sites": [["Sr", "8f", 0.172, 0.474, 0.3356], ["W", "4a", 0, 0, 0], ["O", "4e", 0, 0.0697, 0.25], ["O", "8f", 0.1267, 0.2361, 0.5881], ["O", "8f", 0.129, 0.2256, 0.0394]], "relaxed_in": "r²SCAN", "before_relaxation": {"source": "a calculated one from the Alexandria database", "space_group": "C2/c", "cell": {"a": 11.56, "b": 5.769, "c": 7.825, "beta": 109.71}, "sites": [["Sr", "8f", 0.1748, 0.4816, 0.3372], ["W", "4a", 0, 0, 0], ["O", "4e", 0, 0.0593, 0.25], ["O", "8f", 0.1281, 0.2359, 0.5845], ["O", "8f", 0.129, 0.2289, 0.0437]]}}, "notes_on_the_results": {"notes": ["Through its 7 O, Sr shares edges with 6 Sr and 3 W, and corners with 1 Sr and 2 W. Through its 6 O, W shares edges with 6 Sr, and corners with 4 Sr and 2 W (W–O–W 157°).", "The crystal lies 64 meV per atom above another structure of this formula, one from our own calculations in space group C2/m. That structure has a formation energy of −2.970 eV per atom and 13.5 Å³ per atom, and is listed with 16 atoms in its primitive cell. On its own mesh of k-points, that structure's gap is 3.1 eV in r²SCAN.", "Another structure of this formula, one from the Materials Project in space group Pnma, lies 51 meV per atom below the crystal.", "No moments survive from a start with parallel spins.", "The band gap is indirect, from the zone-boundary point k = (1, 0, 0) to Γ. The least direct gap lies at Γ. Here k is in the reciprocal axes of the conventional cell."]}, "run_times": {"relaxation_and_ground_state": ["The learned potential PET-MAD, first guess at the structure, which DFT may not use (16 atoms): 14 s on 4 vCPUs (AMD EPYC).", "r²SCAN single point, 2 runs (16 atoms): 6 s (30 k-points) and 13 s (45 k-points, spin-polarised) on 4 vCPUs (AMD EPYC).", "r²SCAN single point (16 atoms, 192 k-points): 8 s on 16 vCPUs (AMD EPYC).", "r²SCAN relaxation (16 atoms, 45 k-points, 6 steps): 6 s on 16 vCPUs (AMD EPYC).", "r²SCAN single point with band energies (16 atoms, 45 k-points, bands at 92 k-points): 12 s on 16 vCPUs (AMD EPYC).", "r²SCAN single point with band energies (16 atoms, 45 k-points, bands at 10 k-points): 11 s on 4 vCPUs (Intel Xeon).", "r²SCAN+SOC single point with band energies (16 atoms, 30 k-points, bands at 11 k-points): 10 s on 16 vCPUs (AMD EPYC).", "Together these used 13 vCPU-minutes."]}}